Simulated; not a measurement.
{"formula": "BaCaS2", "space_group": "P6_3/mmc", "property": "relaxed structure and formation energy", "method": {"name": "r²SCAN+rVV10", "program": "dft"}, "notes": ["A learned potential took the relaxation's first steps, and DFT finished it. No distortion of lower symmetry was looked for, except any that an order of spins or orbitals brings, so the crystal may be unstable against one.", "The hull is built from a list of measured and predicted phases of these elements, in the same method. Most of those were relaxed by a learned potential and then loosely by DFT, which in a few left the potential's cell as it was.", "The formation energy is relative to bcc Ba, fcc Ca and orthorhombic S₈.", "Our list of phases has no other structure of this formula, so none was compared.", "The gap in r²SCAN+rVV10 is typically 20 to 30% too narrow, by our tests."], "structure": {"cell": {"a": 4.195, "c": 14.248}, "sites": [["Ba", "2c", "1/3", "2/3", 0.25], ["Ca", "2a", 0, 0, 0], ["S", "4f", "1/3", "2/3", 0.6106]], "relaxed_in": "r²SCAN+rVV10", "before_relaxation": {"source": "a calculated one from the Alexandria database", "space_group": "P6_3/mmc", "cell": {"a": 4.244, "c": 14.331}, "sites": [["Ba", "2c", "1/3", "2/3", 0.25], ["Ca", "2a", 0, 0, 0], ["S", "4f", "1/3", "2/3", 0.6105]]}}, "values": {"formation_energy_eV_per_atom": -2.405, "energy_above_hull_meV_per_atom": 62, "cohesive_energy_eV_per_atom": 5.05, "band_gap_eV": 2.35, "gap_is_direct": false, "least_direct_gap_eV": 2.98, "density_g_per_cm3": 3.69, "volume_Å3_per_atom": 27.14, "magnetic_order": "none", "dimensions_of_bonding": 3, "is_polar": false, "nearest_neighbours_Å": {"Ca–S": 2.89, "Ba–S": 3.13}, "neighbours": {"Ba": "6 S at 3.13 Å [BaS₆ trigonal prism]", "Ca": "6 S at 2.89 Å [CaS₆ octahedron, angles 87 to 93°]", "S": "3 Ca at 2.89 Å and 3 Ba at 3.13 Å"}, "lowest_mixture_of_other_formulas": [{"formula": "BaS", "space_group": "Fm-3m", "share_of_atoms": 0.5, "formation_energy_eV_per_atom": -2.448, "structure_is_from": "the Materials Project"}, {"formula": "CaS", "space_group": "Fm-3m", "share_of_atoms": 0.5, "formation_energy_eV_per_atom": -2.485, "structure_is_from": "the Materials Project"}], "energy_above_that_mixture_meV_per_atom": 62}, "notes_on_the_results": {"notes": ["Through its 6 S, Ba shares edges with 6 Ba and 6 Ca, and corners with 6 Ca. Through its 6 S, Ca shares edges with 6 Ba and 6 Ca, and corners with 6 Ba.", "No moments survive from a start with parallel spins.", "The band gap is indirect, from Γ to M. The least direct gap lies at M."], "on_the_method": {"known_error": "On compounds with a large volume per atom in our tests, it missed measured formation enthalpies by 0.06 eV per atom and volumes by 1.7% on average. Its competing phases and elements may have used any of our builds. Put on one zero, their energies agreed within 0.13 meV per atom in nine of ten, but about one magnetic run in fifty ended in another state."}}, "run_times": {"relaxation_and_ground_state": ["The learned potential PET-MAD, first guess at the structure, which DFT may not use (8 atoms): 14 s on 4 vCPUs (AMD EPYC).", "r²SCAN+rVV10 single point, 2 runs (8 atoms): 8 s (243 k-points) and 11 s (72 k-points, spin-polarised) on 4 vCPUs (AMD EPYC).", "r²SCAN+rVV10 relaxation (8 atoms, 72 k-points, 5 steps): 12 s on 4 vCPUs (AMD EPYC).", "r²SCAN+rVV10 single point with band energies, 2 runs (8 atoms, 72 k-points): 7 s (bands at 8 k-points) and 13 s (bands at 47 k-points) on 4 vCPUs (AMD EPYC).", "Together these used 4.3 vCPU-minutes."]}}